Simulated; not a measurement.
{"formula": "Sr2RhNbO6", "space_group": "Fm-3m", "property": "elastic stiffness", "method": {"name": "r²SCAN, from the stresses under strains of about 1% with the atoms relaxed, at 0 K", "program": "dft", "known_error": "In our tests of r²SCAN on semiconductors and insulators without moments, the bulk modulus was typically 6% from the measured one (167 crystals), and the shear modulus 4%, mostly too high (57)."}, "notes": ["The constants are the independent ones, in Voigt's notation.", "The first three moduli are a polycrystal's, as Hill's means of Reuss's and Voigt's bounds, and they give the sound speeds and the Debye temperature. The hydrostatic bulk modulus is a single crystal's, in the limit of zero pressure. The minimum conductivity is Cahill's estimate of what vibrations alone would carry in the same solid fully disordered, at high temperature, and isn't the crystal's.", "An elastically stable crystal can still have unstable vibrations.", "The remaining notes are on the crystal's structure and ground state.", "In our tests on compounds of Rh, Ir, Pd, Pt or Au with oxygen or a halogen, the gap in r²SCAN was typically 30 to 50% narrower than HSE06's, which may itself be too wide."], "values": {"bulk_modulus_GPa": 186, "shear_modulus_GPa": 93.2, "young_modulus_GPa": 240, "poisson_ratio": 0.29, "elastically_stable": true, "elastic_constants_GPa": {"C11": 366, "C12": 96.4, "C44": 72.5}, "density_g_per_cm3": 6.18, "hydrostatic_bulk_modulus_GPa": 186, "bulk_modulus_bounds_GPa": [186, 186], "shear_modulus_bounds_GPa": [88.9, 97.5], "universal_anisotropy_index": 0.48, "bulk_over_shear_modulus": 2.0, "young_moduli_along_x_y_z_GPa": [326, 326, 326], "linear_compressibilities_along_x_y_z_per_TPa": [1.79, 1.79, 1.79], "longitudinal_sound_speed_km_per_s": 7.09, "transverse_sound_speed_km_per_s": 3.88, "mean_sound_speed_km_per_s": 4.33, "debye_temperature_K": 555, "minimum_lattice_thermal_conductivity_W_per_m_K": 1.5}, "structure": {"cell": {"a": 7.949}, "sites": [["Sr", "8c", 0.25, 0.25, 0.25], ["Rh", "4a", 0, 0, 0], ["Nb", "4b", 0.5, 0.5, 0.5], ["O", "24e", 0.2525, 0, 0]], "relaxed_in": "r²SCAN", "starting_structure": "a calculated one from the Alexandria database"}, "ground_state": {"method": "r²SCAN", "program": "dft", "energy_above_hull_meV_per_atom": 8, "magnetic_order": "none"}, "notes_on_the_results": {"notes": ["The remaining notes are on the crystal's structure and ground state.", "The crystal lies 8 meV per atom above another structure of this formula, one from our own calculations in space group P2_1/c."]}, "run_times": {"this_property": ["r²SCAN relaxation in a fixed cell for the elastic constants, 2 runs (10 atoms, 5×5×5 k-mesh, 4 steps): 14 to 15 s each on 4 vCPUs (AMD EPYC)."]}}